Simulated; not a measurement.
{"material": "amorphous Si₉₅H₅ at 2.404 g/cm³", "family": "covalent amorphous films", "design": {"base": "Si", "second": "H", "second_percent": 5, "third": null, "third_percent": 0, "fourth": null, "fourth_percent": 0, "packing": 104}, "nominal_atomic_percent": {"H": 5.0, "Si": 95.0}, "method": "One cell of this glass, which learned potentials quenched from the melt and DFT then relaxed. One cell's values scatter about the glass's. Springs hindered gas molecules from forming while it was hot, and where there is Si they also hinder any O from bonding to C or H. The density is an input. So fast a quench leaves far more dangling bonds than a real film has, and the composition may really crystallise or unmix. VASP then calculated the cells in r²SCAN+rVV10 at one k-point, without spin. A cell counts as relaxed if no force is over 0.15 eV/Å. A learned potential proposes how the ions follow a strain or a field, and directions in which it slides are pinned. That can leave one cell's modulus a fifth too high. The moduli are Voigt's averages, an upper bound. Neighbours are counted within 0.4 Å of the sum of their covalent radii but not across four-membered rings, and their means are over the atoms other than hydrogen. The mean bond length averages each kind of bond's median, and leaves out bonds to hydrogen. The formation energy is from the elements' crystals and molecules, whose runs had their own cutoff and k-meshes, with no correction. The electrons' responses are plain r²SCAN's. The spectrum is of independent electrons on a finer mesh, with the empty bands raised by HSE06's shift. The index is at 633 nm, from ε∞ in a finite field, with that spectrum's dispersion. A defect's absorption can pull a cell's index below √ε∞.", "check_against_measurements": {"summary": "Against measurements on deposited films, at their measured densities, this method's mean error, and its root-mean-square error in a change, were: Young's modulus 15% high and 31% (9 cases, and 4 with no value); index 31% high and 76% (10 cases, and 7 with no value); dielectric constant κ 4% low and 23% (13 cases, and 1 with no value). Over amorphous materials of all sorts, they were 1% high and 2% for 50 bond lengths, and 1% high and 13% for 53 coordination numbers. The index did no better than predicting no change. No formation energy or thermal conductivity was compared.", "properties": {"Young's modulus": {"bar": "missed, with an error in a change of 31%, against a bar of 22% and 143% for predicting no change", "least_change_taken_as_resolved": "37%"}, "dielectric constant κ": {"bar": "missed, with an error in a change of 23%, against a bar of 15% and 40% for predicting no change", "least_change_taken_as_resolved": "27%"}, "mean bond length": {"bar": "missed, with an error in a change of 2.7% among films, against a bar of 2% and 22% for predicting no change", "least_change_taken_as_resolved": "4%"}, "mean coordination number": {"bar": "missed, with an error in a change of 13% (15% among films), against a bar of 10% and 69% for predicting no change", "least_change_taken_as_resolved": "17%"}}, "failed": {"refractive index": "an error in a change of 76%, against a bar of 3.5% and 18% for predicting no change"}}, "atoms_in_the_cell": {"H": 6, "Si": 100}, "density_g_per_cm3": 2.404, "youngs_modulus_gpa": 111.685, "mean_coordination": 4.0, "mean_bond_length_angstrom": 2.334, "formation_energy_ev_per_atom": 0.277, "pressure_gpa": 3.423, "bulk_modulus_gpa": 82.269, "shear_modulus_gpa": 43.841, "hse06_gap_between_levels_at_gamma_ev": 0.105, "failures": ["It gave no response to a field. Its gap in r²SCAN is under 0.25 eV, which is too narrow for a finite field."], "structure_from_the_learned_potential": {"cubic_cell_side_angstrom": 12.481, "positions_angstrom": {"H": [[11.291, 6.433, 11.47], [11.097, 5.084, 0.436], [9.181, 9.173, 1.563], [10.6, 7.166, 0.9], [10.275, 5.228, 2.22], [8.01, 5.464, 1.143]], "Si": [[6.82, 4.634, 1.486], [4.124, 2.993, 10.6], [8.623, 9.797, 11.046], [0.551, 2.453, 8.993], [3.385, 0.832, 10.473], [7.451, 8.005, 11.991], [9.043, 1.167, 8.541], [1.856, 9.549, 11.876], [2.811, 9.702, 6.518], [9.998, 5.373, 3.676], [9.536, 2.799, 11.971], [8.371, 11.139, 5.446], [12.286, 0.531, 10.151], [0.916, 4.652, 6.2], [2.727, 6.189, 3.435], [11.766, 5.789, 5.06], [1.42, 5.268, 11.881], [4.896, 12.094, 11.745], [7.443, 4.042, 5.727], [3.289, 3.872, 0.103], [9.713, 9.367, 4.347], [2.581, 5.786, 9.927], [9.303, 3.304, 4.562], [0.977, 7.254, 4.548], [11.895, 6.173, 8.642], [4.37, 10.449, 5.026], [4.789, 6.512, 4.388], [12.1, 10.754, 9.474], [3.455, 0.259, 8.157], [4.9, 5.478, 0.351], [4.025, 0.215, 1.36], [4.163, 6.256, 6.593], [2.614, 3.671, 8.983], [3.99, 4.026, 7.129], [10.87, 1.102, 2.012], [10.47, 8.922, 6.535], [9.415, 3.529, 8.589], [1.331, 0.799, 11.824], [11.509, 10.862, 7.222], [0.03, 2.332, 0.691], [5.349, 8.303, 10.979], [7.037, 0.302, 9.359], [10.916, 1.936, 5.602], [0.768, 11.354, 0.517], [11.268, 9.723, 2.595], [6.687, 0.985, 3.775], [6.058, 2.972, 7.376], [3.432, 10.448, 8.554], [5.685, 0.663, 7.524], [10.637, 7.083, 10.306], [7.345, 7.914, 5.906], [0.724, 9.402, 3.856], [7.713, 2.487, 0.922], [0.839, 10.652, 5.786], [10.557, 6.619, 6.838], [8.592, 7.301, 3.916], [3.348, 6.92, 1.377], [8.741, 1.789, 2.888], [11.501, 4.064, 9.56], [6.934, 5.982, 8.923], [11.689, 4.124, 11.95], [1.397, 7.376, 8.721], [10.884, 9.274, 10.993], [6.22, 4.758, 3.79], [2.159, 11.805, 2.344], [8.001, 8.277, 1.782], [6.334, 9.642, 2.536], [4.326, 8.959, 1.695], [12.234, 1.304, 3.825], [5.096, 2.715, 3.595], [2.271, 1.174, 6.26], [4.132, 9.901, 12.113], [8.377, 9.594, 7.131], [6.079, 11.943, 2.193], [2.943, 9.899, 3.24], [9.928, 0.059, 6.603], [0.354, 2.482, 6.746], [8.582, 5.341, 7.285], [2.195, 7.437, 6.548], [7.507, 10.498, 9.101], [4.849, 6.09, 10.574], [7.008, 0.292, 0.223], [1.244, 2.695, 2.643], [10.94, 11.492, 1.123], [3.477, 2.401, 1.902], [1.3, 7.456, 0.309], [6.172, 3.75, 9.614], [5.819, 7.468, 7.604], [1.571, 9.551, 9.606], [5.478, 9.359, 8.93], [3.525, 2.816, 5.258], [5.705, 8.668, 4.518], [11.567, 8.293, 0.734], [6.155, 12.029, 5.496], [1.436, 12.431, 4.483], [8.263, 4.046, 10.56], [8.429, 6.384, 10.644], [10.038, 0.893, 10.672], [9.077, 11.771, 12.113], [1.981, 4.175, 4.215]]}}, "structure_relaxed_by_dft": {"cubic_cell_side_angstrom": 12.481, "positions_angstrom": {"H": [[11.548, 6.493, 11.393], [11.024, 5.132, 0.367], [9.206, 9.148, 1.572], [10.506, 7.135, 0.862], [10.182, 5.192, 2.182], [7.967, 5.509, 1.093]], "Si": [[6.828, 4.629, 1.497], [4.144, 2.912, 10.603], [8.626, 9.777, 11.02], [0.552, 2.425, 8.98], [3.335, 0.773, 10.463], [7.482, 7.994, 12.0], [9.06, 1.185, 8.535], [1.821, 9.503, 11.881], [2.812, 9.688, 6.517], [9.95, 5.383, 3.643], [9.536, 2.738, 11.943], [8.363, 11.185, 5.457], [12.299, 0.528, 10.147], [0.873, 4.661, 6.227], [2.733, 6.157, 3.449], [11.76, 5.753, 4.983], [1.428, 5.243, 11.88], [4.775, 12.015, 11.796], [7.406, 4.046, 5.733], [3.269, 3.79, 0.092], [9.712, 9.413, 4.371], [2.565, 5.764, 9.907], [9.27, 3.314, 4.578], [0.968, 7.229, 4.522], [11.935, 6.16, 8.572], [4.375, 10.509, 5.078], [4.782, 6.546, 4.399], [12.126, 10.762, 9.473], [3.409, 0.228, 8.143], [4.857, 5.398, 0.399], [3.971, 0.16, 1.412], [4.159, 6.233, 6.601], [2.617, 3.628, 9.011], [3.964, 4.014, 7.137], [10.848, 1.072, 2.007], [10.444, 8.942, 6.569], [9.436, 3.531, 8.582], [1.304, 0.809, 11.843], [11.505, 10.872, 7.229], [12.459, 2.375, 0.694], [5.388, 8.232, 10.945], [7.086, 0.313, 9.393], [10.915, 1.99, 5.616], [0.777, 11.351, 0.514], [11.273, 9.702, 2.606], [6.688, 0.986, 3.786], [6.051, 3.058, 7.469], [3.438, 10.419, 8.56], [5.649, 0.736, 7.621], [10.778, 7.139, 10.282], [7.331, 7.956, 5.893], [0.721, 9.381, 3.895], [7.706, 2.461, 0.916], [0.826, 10.645, 5.811], [10.612, 6.643, 6.777], [8.587, 7.337, 3.926], [3.341, 6.911, 1.391], [8.739, 1.783, 2.9], [11.521, 4.071, 9.513], [7.223, 6.15, 8.835], [11.673, 4.18, 11.901], [1.417, 7.376, 8.695], [10.912, 9.318, 11.02], [6.206, 4.794, 3.788], [2.105, 11.75, 2.381], [7.99, 8.297, 1.79], [6.34, 9.67, 2.553], [4.324, 8.959, 1.719], [12.203, 1.349, 3.825], [5.103, 2.733, 3.562], [2.288, 1.145, 6.209], [4.103, 9.796, 12.107], [8.355, 9.626, 7.13], [6.08, 11.968, 2.174], [2.959, 9.89, 3.296], [9.936, 0.083, 6.59], [0.39, 2.468, 6.726], [8.686, 5.318, 7.208], [2.193, 7.417, 6.516], [7.513, 10.498, 9.103], [4.82, 6.008, 10.614], [6.955, 0.287, 0.089], [1.217, 2.753, 2.652], [10.945, 11.463, 1.11], [3.441, 2.358, 1.912], [1.264, 7.417, 0.329], [6.143, 3.939, 9.717], [5.818, 7.456, 7.601], [1.582, 9.532, 9.609], [5.482, 9.349, 8.913], [3.58, 2.784, 5.263], [5.684, 8.723, 4.55], [11.518, 8.236, 0.764], [6.146, 12.106, 5.558], [1.365, 12.428, 4.48], [8.318, 4.118, 10.549], [8.588, 6.431, 10.687], [10.048, 0.837, 10.653], [9.057, 11.741, 12.106], [2.019, 4.156, 4.274]]}}, "run_times": ["melt and quenches on learned NEPs in LAMMPS, and an anneal on PET-MAD-S 1.6, 6 runs (101 to 106 atoms): 3,317 to 3,671 s each on 4 vCPUs (AMD EPYC).", "r²SCAN+rVV10 relaxation in VASP, 6 runs (101 to 106 atoms): 135 to 856 s each on 16 vCPUs (AMD EPYC).", "a step, with no result, 4 runs: 34 to 114 s each on 16 vCPUs (AMD EPYC, Intel Xeon).", "r²SCAN+rVV10 elastic constants in VASP, 6 runs (101 to 106 atoms): 477 to 662 s each on 16 vCPUs (AMD EPYC, Intel Xeon).", "HSE06 levels in VASP, 4 runs (101 to 106 atoms): 58 to 277 s each on 16 vCPUs (AMD EPYC, Intel Xeon).", "r²SCAN optical spectrum in VASP, 4 runs (101 to 106 atoms): 197 to 329 s each on 16 vCPUs (AMD EPYC, Intel Xeon)."]}